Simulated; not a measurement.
{"formula": "TiAu2", "space_group": "I4/mmm", "property": "relaxed structure and ground state", "method": {"name": "vdW-DF2", "program": "VASP 6.6.1", "in_general": "The crystal is relaxed with density functional theory in VASP, a plane-wave PAW code, using vdW-DF2, a nonlocal van der Waals functional, with spin. DFT starts from a learned potential's guess (PET-MAD or PET-OMat) where that lies near the starting structure, and from the starting structure too where the guess goes far. A few collinear magnetic orders are tried wherever a moment survives, and the relaxation keeps the starting symmetry unless such an order lowers it. All this is at 0 K, for perfectly ordered crystals, without zero-point energy, spin–orbit coupling or a Hubbard U. VASP gives the energies, forces and stresses, and our own optimiser moves the atoms and the cell, with the stress corrected for the finite cutoff."}, "values": {"volume_Å3_per_atom": 18.97, "density_g_per_cm3": 12.89, "formation_energy_eV_per_atom": -0.381, "band_gap_eV": 0.0, "magnetic_order": "antiferromagnetic", "net_spin_moment_μB_per_formula_unit": 0.0, "largest_atomic_spin_moment_μB": 0.66}, "structure": {"cell": {"a": 3.573, "c": 8.918}, "sites": [["Ti", "2a", 0, 0, 0], ["Au", "4e", 0, 0, 0.3377]], "relaxed_in": "vdW-DF2", "starting_structure": "a calculated one from the Materials Project", "before_relaxation": {"space_group": "I4/mmm", "cell": {"a": 3.437, "c": 8.579}, "sites": [["Ti", "2a", 0, 0, 0], ["Au", "4e", 0, 0, 0.3356]]}}, "notes_on_the_results": {"notes": ["Relaxed TiAu₂: space group I4/mmm, 3 atoms in the primitive cell, 18.97 Å³ per atom, 12.89 g/cm³", "Neighbours: Ti has 10 Au (8 at 2.91 and 2 at 3.01 Å). Au has 5 Au (1 at 2.90 and 4 at 2.97 Å) and 5 Ti (4 at 2.91 and 1 at 3.01 Å). The shortest Ti–Ti distance is 3.57 Å.", "Formation energy: −0.381 eV per atom, from hcp Ti (space group P6_3/mmc) and fcc Au (space group Fm-3m).", "Magnetism: antiferromagnetic, with no net moment. Spins are parallel out to 5.05 Å, and opposed in all of the Ti–Ti pairs at 5.12 Å and in none at 7.15 Å. The spins form alternating (001) layers, 4.5 Å apart. The moments within atomic spheres, whose radii are about 0.4 of each atom's shortest bond and so grow with it, are Ti ±0.66 μB.", "This is the lowest state found from six collinear starts. On the structure relaxed from parallel spins, rougher runs with fewer k-points give the states these energies in meV per Ti, by the share of Ti–Ti pairs that are opposed: this order (none at 3.57 Å and all at 5.12 Å), −12.9; parallel (0.4 μB on Ti), 0; half at 3.57 Å and 1/4 at 5.12 Å (0.5 μB on Ti), +11.7; half at 3.57 Å and half at 5.12 Å, +12.6; all at 3.57 Å and half at 5.12 Å (0.2 μB on Ti), +35. With the full k-points, and relaxed only where that promised a gain, this state lies 13.0 meV per Ti below parallel spins. This order promised next to none, so its structure is the one to which the parallel start relaxed. The list leaves out the state without moments, which lies at +35.", "Band gap (vdW-DF2): none, so it is a metal. The density of states at the Fermi level, averaged over about 0.1 eV, is 0.59 per eV per atom."]}, "run_times": {"this_calculation": ["VASP, vdW-DF2 single point, 11 runs: from 18 s (3 atoms, 400 k-points, light settings) to 9.4 min (12 atoms, 128 k-points, spin-polarised, light settings) on 16 vCPUs, summing to 22 min.", "The learned potential PET-OMat, finite-difference Hessian to precondition DFT's relaxation, 2 runs (3 atoms): 11 to 12 s each on 4 vCPUs (AMD EPYC).", "VASP, vdW-DF2 relaxation, 2 runs (3 atoms, spin-polarised): 1.9 min (400 k-points, 4 steps) and 6.2 min (1,944 k-points, 3 steps) on 16 vCPUs (AMD EPYC).", "VASP, vdW-DF2 single point with band energies (6 atoms, 972 k-points, bands at 121 k-points, spin-polarised): 5.1 min on 16 vCPUs (Intel Xeon).", "Together these used 9.4 vCPU-hours."]}}